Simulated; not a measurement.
{"formula": "SrPd4Ge12", "space_group": "Im-3", "property": "relaxed structure and formation energy", "method": {"name": "r²SCAN", "program": "dft", "known_error": "On alloys and other crystals with few anions or none in our tests, it missed measured formation enthalpies by 0.05 eV per atom and volumes by 1.5% on average. Its competing phases and elements may have used any of our builds. Put on one zero, their energies agreed within 0.13 meV per atom in nine of ten, but about one magnetic run in fifty ended in another state."}, "notes": ["A learned potential took the relaxation's first steps, and DFT finished it. No distortion of lower symmetry was looked for, except any that an order of spins or orbitals brings, so the crystal may be unstable against one.", "The hull is built from a list of measured and predicted phases of these elements, in the same method. Most of those were relaxed by a learned potential and then loosely by DFT, which in a few left the potential's cell as it was.", "In our tests the cohesive energies of 22 transition metals missed by 0.4 eV per atom on average, and a compound carries its elements' errors in proportion.", "The states at the Fermi level are averaged over about 0.1 eV.", "The formation energy is relative to fcc Sr (ferromagnetic in r²SCAN, unlike the real metal; the moments lower that metal by about 8 meV per Sr atom), fcc Pd (ferromagnetic in r²SCAN, unlike the real metal; the moments lower that metal by about 10 meV per Pd atom) and diamond Ge.", "Our list of phases has no other structure of this formula, so none was compared."], "structure": {"cell": {"a": 8.683}, "sites": [["Sr", "2a", 0, 0, 0], ["Pd", "8c", 0.25, 0.25, 0.25], ["Ge", "24g", 0, 0.1512, 0.3559]], "relaxed_in": "r²SCAN", "before_relaxation": {"source": "a calculated one from the Alexandria database", "space_group": "Im-3", "cell": {"a": 8.758}, "sites": [["Sr", "2a", 0, 0, 0], ["Pd", "8c", 0.25, 0.25, 0.25], ["Ge", "24g", 0, 0.1514, 0.3556]]}}, "values": {"formation_energy_eV_per_atom": -0.205, "energy_above_hull_meV_per_atom": 108, "cohesive_energy_eV_per_atom": 4.01, "band_gap_eV": 0.0, "states_at_fermi_level_per_eV_per_atom": 0.46, "unenhanced_sommerfeld_coefficient_mJ_per_K2_per_mol_of_atoms": 1.08, "density_g_per_cm3": 7.03, "volume_Å3_per_atom": 19.25, "magnetic_order": "none", "dimensions_of_bonding": 3, "is_polar": false, "nearest_neighbours_Å": {"Ge–Ge": 2.5, "Pd–Ge": 2.51, "Sr–Ge": 3.36}, "neighbours": {"Sr": "12 Ge at 3.36 Å", "Pd": "6 Ge at 2.51 Å [octahedron, angles 82 to 98°]", "Ge": "2 Ge at 2.50 and 2.63 Å, 2 Pd at 2.51 Å and 1 Sr at 3.36 Å [4 more Ge at 3.28 Å]"}, "shortest_distances_of_other_pairs_Å": {"Sr–Pd": 3.76}, "lowest_mixture_of_other_formulas": [{"formula": "Ge", "share_of_atoms": 0.471}, {"formula": "SrPd2Ge2", "space_group": "I4/mmm", "share_of_atoms": 0.294, "formation_energy_eV_per_atom": -0.731, "structure_is_from": "the Materials Project"}, {"formula": "PdGe", "space_group": "Pnma", "share_of_atoms": 0.235, "formation_energy_eV_per_atom": -0.418, "structure_is_from": "the Materials Project"}], "energy_above_that_mixture_meV_per_atom": 108}, "notes_on_the_results": {"notes": ["No moments survive from a start with parallel spins."]}, "run_times": {"relaxation_and_ground_state": ["The learned potential PET-MAD, first guess at the structure, which DFT may not use (17 atoms): 16 s on 4 vCPUs (AMD EPYC).", "r²SCAN single point, 4 runs (17 atoms): from 20 s (5×5×5 k-mesh, light settings) to 47 s (256 k-points) on 4 vCPUs (Intel Xeon), summing to 2.1 min.", "r²SCAN relaxation (17 atoms, 5×5×5 k-mesh, 4 steps): 10 s on 16 vCPUs (Intel Xeon).", "r²SCAN single point with band energies (17 atoms, 6×6×6 k-mesh, bands at 59 k-points): 22 s on 16 vCPUs (Intel Xeon).", "Together these used 18 vCPU-minutes."]}}